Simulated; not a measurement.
{"formula": "MgFe2O4", "space_group": "Imma", "property": "the phonon spectrum, its stability, and the vibrational entropy and zero-point energy", "method": {"name": "harmonic phonons, starting from the crystal as relaxed in r²SCAN+U (U = 2.5 eV on Fe)", "program": "dft", "settings": {"functional": "PBEsol"}, "run_in": "PBEsol", "as_run": ["The crystal was first relaxed again in that method, from 10.50 to 10.13 Å³ per atom. There it has lost its gap, so these are the phonons of another electronic state. Its largest moment there is 3.23 μB, where r²SCAN+U gave 3.94."], "by_quantity": ["standard entropy: PBEsol, harmonic, at 298 K, on the crystal relaxed again in that", "heat capacity: PBEsol, harmonic, at constant volume, at 298 K, on the crystal relaxed again in that", "highest phonon at Γ without LO–TO splitting: PBEsol, harmonic, on the crystal relaxed again in that"], "in_general": "Force constants come from frozen waves, after relaxing the crystal again if the functional is another, and the LO–TO splitting from Born charges. Anharmonicity is left out, so a structure that heat keeps stable can have imaginary modes. Soft modes depend strongly on the cell, and therefore on the functional. Nine in ten simple crystals' entropies lie within 6% of measured ones (76 tests; CRC Handbook; Robie and Hemingway, 1995). The DFT code gives the forces and Born charges. Our own scripts find the force constants and frequencies at the calculated wavevectors. phonopy interpolates between them, and the scripts sum over its modes.", "caveats": ["The real crystal is a cubic spinel that is mostly inverse, with Mg and Fe mixed on the octahedral sites. This is an ordered model of the wholly inverse one, in Imma, whose a and b axes lie at 45° to the cube's."]}, "notes": ["Dispersion: every mode's frequency in cm⁻¹ along three lines from Γ, in the reciprocal axes of the conventional cell, up to the wave that doubles the primitive cell. A point with * is interpolated."], "structure": {"cell": {"a": 5.928, "b": 5.93, "c": 8.367}, "sites": [["Mg", "4a", 0, 0, 0], ["Fe", "4c", 0.25, 0.25, 0.25], ["Fe", "4e", 0, 0.25, 0.6194], ["O", "8h", 0, 0.0133, 0.2483], ["O", "8i", 0.2406, 0.25, 0.0117]], "relaxed_in": "r²SCAN+U (U = 2.5 eV on Fe)", "starting_structure": "a guess, made by putting its elements into the structure of NiFe2O4 from the Materials Project"}, "values": {"has_no_imaginary_phonon_by_PBEsol": true, "lowest_optical_phonon_at_Γ_(negative_if_imaginary)_by_PBEsol_in_cm⁻¹": 116, "highest_phonon_at_Γ_without_the_LO_shift_by_PBEsol_in_cm⁻¹": 626, "lowest_phonon_among_the_waves_that_double_the_cell_(negative_if_imaginary)_by_PBEsol_in_cm⁻¹": 101, "most_imaginary_phonon_(negative_or_0_if_there_is_none)_by_PBEsol_in_cm⁻¹": 0, "top_of_the_phonon_spectrum_by_PBEsol_in_cm⁻¹": 626, "mean_phonon_frequency_by_PBEsol_in_cm⁻¹": 350, "ratio_of_the_lowest_phonon_gap's_upper_edge_to_its_lower_(1_if_there_is_no_gap)_by_PBEsol": 1, "zero-point_energy_by_PBEsol_in_meV_per_atom": 65.1, "vibrational_entropy_at_298_K_by_PBEsol_in_J/(K·mol_of_atoms)": 17.5, "harmonic_heat_capacity_at_298_K_by_PBEsol_in_J/(K·mol_of_atoms)": 19.4}, "notes_on_the_results": {"notes": ["Harmonic phonons with PBEsol, by frozen waves at 5 distinct wavevectors, interpolated by phonopy from a superlattice that is at least 11 Å across. The crystal was first relaxed again in that method, from 10.50 to 10.13 Å³ per atom. There it has lost its gap, so these are the phonons of another electronic state. Its largest moment there is 3.23 μB, where r²SCAN+U gave 3.94. The electrons are smeared by 0.15 eV, which weakens any anomaly that comes from the Fermi surface.", "Structure in PBEsol: {\"group\": \"Imma\", \"cell\": {\"a\": 5.817, \"b\": 5.944, \"c\": 8.206}, \"sites\": [[\"Mg\", \"4a\", 0, 0, 0], [\"Fe\", \"4c\", 0.25, 0.25, 0.25], [\"Fe\", \"4e\", 0, 0.25, 0.622], [\"O\", \"8h\", 0, 0.0112, 0.2523], [\"O\", \"8i\", 0.2422, 0.25, 0.016]]} Neighbours: Mg has 6 O (4 at 2.05 and 2 at 2.07 Å) [MgO₆ octahedron, angles 85 to 95°]. Fe1 has 6 O (2 at 1.92 and 4 at 2.03 Å) [FeO₆ octahedron]. Fe2 has 4 O (2 at 1.86 and 2 at 1.88 Å) [FeO₄ tetrahedron, angles 106 to 113°]. O1 has 3 Fe (1 at 1.86 and 2 at 2.03 Å) and 1 Mg at 2.07 Å. O2 has 2 Fe at 1.88 and 1.92 Å and 2 Mg at 2.05 Å. The shortest Fe–Fe distance is 2.91 Å, Mg–Fe 2.92 Å and Mg–Mg 2.97 Å.", "Stability: no mode is imaginary at the wavevectors that were calculated, and the interpolation finds none between them, though it can miss a weak instability to a uniform strain.", "At Γ the optical modes are at 116, 150, 183, 185, 198, 200, 200, 204, 231, 239, 252, 266, 284, 293, 299, 316, 338, 360, 363, 374, 396, 397, 405, 420, 423, 437, 438, 448, 463, 470, 488, 500, 525, 533, 544, 544, 551, 602 and 626 cm⁻¹. No mode elsewhere is higher.", "On the zone's boundary, where a wave doubles the cell, the lowest mode at each point is 101 cm⁻¹ at q = (0, 1/2, 1/2), 102 cm⁻¹ at q = (1/2, 0, 1/2), 120 cm⁻¹ at q = (1/2, 1/2, 0) and 125 cm⁻¹ at q = (0, 0, 1). The softest has 73% of its kinetic energy on Fe and 21% on O, and moves the atoms mostly along a. Fe moves furthest. Here q is in the reciprocal axes of the conventional cell.", "The spectrum has no gap wider than 6 cm⁻¹.", "The mean frequency is 350 cm⁻¹. By element it is 336 for Mg, 240 for Fe and 409 for O. At 298 K the root-mean-square displacement along one axis, averaged over all directions, is 0.073 Å for Mg, 0.070 Å for Fe and 0.076 Å for O.", "The zero-point energy is 65.1 meV per atom, and the vibrational free energy, with it, is 43 meV per atom at 298 K, −38 at 600 K and −201 at 1000 K. At 298 K the entropy is 17.5 and the heat capacity at constant volume 19.4 J/(K·mol of atoms), which is 78% of 3R. These leave out anharmonicity, thermal expansion, the electrons' part and the spins' part.", "Along (ζ, 0, 0), ζ = 0: 0 (×3), 116, 150, 183, 185, 198, 200, 200, 204, 231, 239, 252, 266, 284, 293, 299, 316, 338, 360, 363, 374, 396, 397, 405, 420, 423, 437, 438, 448, 463, 470, 488, 500, 525, 532, 544, 544, 551, 602, 626; ζ = 1/2*: 94, 119, 124, 164, 164, 167, 184, 189, 196, 212, 229, 234, 257, 281, 289, 291, 320, 325, 327, 333, 339, 343, 347, 366, 370, 397, 406, 425, 439, 439, 455, 458, 467, 468, 525, 530, 531, 534, 539, 583, 603, 604; ζ = 1: 125, 132, 140, 146, 166, 185, 190, 196, 212, 237, 246, 255, 275, 277, 283, 286, 292, 294, 312, 336, 369, 371, 377, 390, 398, 401, 404, 415, 420, 442, 450, 453, 455, 484, 511, 512, 544, 547, 561, 570, 586, 621.", "Along (0, ζ, 0), ζ = 0: as above; ζ = 1/2*: 93, 114, 131, 163 (×3), 189, 190, 205, 215, 216, 250, 266, 273, 287, 295, 313, 322, 322, 341, 343, 347, 364, 382, 400, 402, 410, 412, 423, 440, 446, 458, 464, 475, 504, 532, 533, 546, 564, 565, 588, 619; ζ = 1: 125, 132, 140, 146, 166, 185, 190, 196, 212, 237, 246, 255, 275, 277, 283, 286, 292, 294, 312, 336, 369, 371, 377, 390, 398, 401, 404, 415, 420, 442, 450, 453, 455, 484, 511, 512, 544, 547, 561, 570, 586, 621.", "Along (0, 0, ζ), ζ = 0: as above; ζ = 1/2*: 79, 80, 131, 138, 150, 176, 185, 187, 201, 217, 219, 238, 244, 264, 285, 291, 320, 326, 332, 341, 349, 354, 370, 387, 389, 399, 401, 434, 438, 439, 446, 453, 464, 481, 507, 524, 541, 546, 551, 561, 601, 624; ζ = 1: 125, 132, 140, 146, 166, 185, 190, 196, 212, 237, 246, 255, 275, 277, 283, 286, 292, 294, 312, 336, 369, 371, 377, 390, 398, 401, 404, 415, 420, 442, 450, 453, 455, 484, 511, 512, 544, 547, 561, 570, 586, 621."]}, "run_times": {"this_calculation": ["PBEsol single point (14 atoms, 4×4×4 k-mesh, spin-polarised): 9 s on 4 vCPUs (Intel Xeon).", "PBEsol single point, 66 runs (spin-polarised): from 13 s (14 atoms, 600 k-points) to 5.6 min (28 atoms, 300 k-points) on 16 vCPUs, summing to 92 min.", "PBEsol relaxation (14 atoms, 300 k-points, spin-polarised, 7 steps): 37 s on 16 vCPUs (Intel Xeon).", "phonopy, phonon spectrum and thermal properties from given force constants (14 atoms): 3 s on 4 vCPUs (AMD EPYC).", "phonopy, phonon dispersion from given force constants (14 atoms): 1 s on 4 vCPUs (AMD EPYC).", "Together these used 25 vCPU-hours."]}}